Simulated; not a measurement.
{"formula": "Tl2UO2S2", "space_group": "C2/m", "property": "electric field gradients and quadrupole couplings", "method": {"name": "r²SCAN+rVV10", "program": "dft", "known_error": "In our tests on 74 crystals, 83 quadrupole couplings of various elements lay typically 10% from the measured ones, and within 25% four times in five, though small ones can be far off."}, "notes": ["The gradients are for atoms at rest. Vzz is the tensor's principal value of largest size. A coupling is the size of eQVzz/h, for the isotope's tabulated quadrupole moment Q (Stone, IAEA, INDC(NDS)-0833, 2021). The gradients are calculated with harder PAW data than usual, which can change the gradients at elements other than U by about a tenth.", "Spin–orbit coupling is left out, which can move the gradients at and beside Tl and U. In our tests it moved some heavy elements' by next to nothing, and Bi's in Bi₂Se₃ by over half.", "The remaining notes are on the crystal's structure and ground state.", "Without spin–orbit coupling, a narrow gap in r²SCAN+rVV10 of a compound of Sb, Te, Hg or Tl can be too wide as well as too narrow.", "With spin–orbit coupling a gap in r²SCAN+rVV10 is usually too narrow, so it needn't be nearer the real one than the gap without."], "structure": {"cell": {"a": 12.053, "b": 4.08, "c": 7.61, "beta": 120.61}, "sites": [["Tl", "4i", 0.1708, 0, 0.6734], ["U", "2a", 0, 0, 0], ["O", "4i", 0.1673, 0, 0.0607], ["S", "4i", 0.4417, 0, 0.7301]], "relaxed_in": "r²SCAN+rVV10", "starting_structure": "a calculated one from the Alexandria database"}, "values": {"sites": {"Tl": {"Vzz_1e21_V_per_m2": -12.3, "asymmetry": 0.2}, "U": {"Vzz_1e21_V_per_m2": 47.9, "asymmetry": 0.65, "Vzz_axis": "towards a neighbouring O"}, "O": {"Vzz_1e21_V_per_m2": 0.69, "asymmetry": 0.44, "isotope": "17O", "quadrupole_coupling_size_MHz": 0.426, "highest_NQR_line_MHz": 0.123}, "S": {"Vzz_1e21_V_per_m2": -3.23, "asymmetry": 0.46, "isotope": "33S", "quadrupole_coupling_size_MHz": 5.42, "highest_NQR_line_MHz": 2.8}}}, "ground_state": {"method": "r²SCAN+rVV10", "program": "dft", "energy_above_hull_meV_per_atom": 61, "magnetic_order": "none"}, "run_times": {"this_property": ["r²SCAN+rVV10 single point with electric field gradients (7 atoms, 240 k-points, 800 eV cutoff): 1.7 min on 4 vCPUs (Intel Xeon)."]}}